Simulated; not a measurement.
{"title": "HCl turning OH into H₂O, on GaN(10-10), with one OH on each top Ga and one H on each top N", "sort": "an anion's removal by an acid", "process": "chemical etching, by neutral molecules or atoms in a vacuum, with no ions, light or solvent", "equation": "*Ga + *OH + HCl(g) → *Ga–Cl + H₂O(g)", "notation": "A star marks an atom that is bound to the rest of the solid, a dot a dangling bond, and (g) one molecule or atom in the gas.", "surface": "GaN(10-10), with one OH on each top Ga and one H on each top N.", "molecules": ["HCl, hydrogen chloride"], "series": [{"series": "A molecule parts over two of the surface's atoms (the proton's relay: none; the surface: GaN(10-10), with one OH on each top Ga and one H on each top N; the atoms to which its halves are drawn: Ga and OH)", "what_changes": "the etchant", "here": "HCl"}, {"series": "A molecule parts over two of the surface's atoms (the etchant: HCl; the surface: GaN(10-10), with one OH on each top Ga and one H on each top N; the atoms to which its halves are drawn: Ga and OH)", "what_changes": "the proton's relay", "here": "none"}, {"series": "A molecule parts over two of the surface's atoms (the etchant: HCl; the proton's relay: none; the atoms to which its halves are drawn: a cation and OH)", "what_changes": "the surface and its site", "here": "GaN(10-10), with one OH on each top Ga and one H on each top N; Ga and OH"}], "method": {"slab": "The slab was cut from the bulk crystal, with 4 bilayers and the same ending on its back. That and the lowest 2 bilayers are held. The best arrangements from annealing with the learned potential PET-MAD-S were at most 0.01 eV lower in DFT. For this record DFT relaxed all but the 66 held atoms of the slab's 132 (Ga₄₈N₄₈H₂₄O₁₂), in a periodic cell of 10.85 by 10.35 Å at 118° (0.99 nm²) that is 27.5 Å high. The cell's sides and the held atoms' places were set beforehand, with our DFT code, another plane-wave PAW code.", "dft": "Plane-wave PAW DFT in VASP 6.6.1, with a cutoff of 500 eV, the Γ point alone, Gaussian smearing of 0.01 eV and a dipole correction. Each gas is one molecule in a box, at the same cutoff. The PAW datasets are VASP's Cl_h, Ga_d, H_GW, N_GW_new and O_GW_new, whose projectors are applied in real space on slabs. Structures were converged on r²SCAN+rVV10's own forces, to 0.03 eV/Å unless a doubt says otherwise, by our optimiser, in which a learned potential only chooses the next point. Each energy is then a single point from a fresh start, with its total moment held at a whole number. Where a closed shell on a slab had orbitals that polarise easily, or a narrow gap, a start with opposed moments was tried too, and a triplet if that won, if the gap was narrow or, in r²SCAN+rVV10, if one atom had filled and empty levels close together. A molecule with a small gap was tried at other total moments. Other methods began from r²SCAN+rVV10's moments, and on a slab kept an open shell's total. The lowest state is given, and that search can miss a lower one. The values in HSE06-D3(BJ), rev-vdW-DF2 and RPBE are such single points on r²SCAN+rVV10's structures, and not those methods' own minima or saddles. RPBE has no dispersion term, so can put a state that dispersion binds, as it does a large adsorbed molecule, far too high. Short launches in RPBE start each run, seed its spins, and print the charges of r²SCAN+rVV10's orbitals, which they then hold still. Their energies and forces, of which VASP can warn, aren't used. HSE06's exact exchange is on VASP's coarser grid (PRECFOCK = Fast), which by an estimate puts about 1% of such cases off by 0.02 to 0.05 eV, or over 10% of a small value.", "search": "Paths were searched with the potential PET-MAD (PET-MAD-S 1.6, learned from r²SCAN without spin), with D3(BJ) added. From 3 choices of reacting atoms it relaxed 154 poses with the bonds half made, tried to climb from 4 of them to saddles, and drove the bonds from 16 other starts, and found 14 paths, repeats included. The choices were of these sorts: over two bonded atoms; over two atoms that aren't bonded. 2 of the lowest paths were then tried in DFT. The record gives one that runs downhill from the gas if there is one, and otherwise the lowest, preferring those without side reactions. Each saddle has a negative curvature in DFT, and was followed down on both sides. A lower path, or another reaction altogether, may exist. Any barrier between the gas and the path's start wasn't searched for in DFT. Beside those counts, a second search from 23 new starts, with another learned potential, offered DFT one further path. The path that is given came from it. The lowest product was also sought by a second search, from new starts.", "zero_point_terms": "They are harmonic, from the vibrations of 9 atoms at and around the reacting bonds, with all the others held. DFT's are from central differences of 0.03 Å, which soften the turning of an X–H, so that a free H₂'s or HF's reads up to about 200i cm⁻¹. "}, "known_errors": ["This sort of step hasn't been checked against measurements. Where 17 saddles from the same search were set against experiments, mostly for small molecules on silicon and metals, r²SCAN+rVV10's energy from the gas was off by 0.38 eV on average (70% of their mean size), and too low in 16. These checks, and any counts of repeated searches, are from calculations in our DFT code, another code. The quickest 26 of 28 steps that were searched afresh in both codes had the same sort of outcome, though in one a search found only a part of the path. Their r²SCAN+rVV10 barriers and other energies differed by a mean 0.018 eV (under 2%), and by at most 0.05 eV but for two reaction energies (0.13 and 0.28 eV), whose searches probably found different products. The other 2 weren't compared.", "In a random 44 steps with a whole barrier, a harder search from another seed moved that by a mean 0.04 eV (3%), and lowered no highest saddle by over 0.05 eV, but in two it found only a barrier 0.3 or 0.5 eV (5 or 48%) higher. Of eight with a partial or stray path, it lowered one by 1.05 eV (75% of those barriers' mean). Of 11 with no barrier, it gave a saddle in one. ", "Energies are electronic ones, extrapolated to no smearing, with no zero-point, thermal or entropy terms and no spin–orbit coupling. They hold for this slab and coverage, and the slab's size wasn't varied for this case."], "doubts": ["Some of these results are doubtful; see the notes after them."], "reacting_bonds": {"mechanism_searched": "The molecule's Cl goes to Ga. Its H goes to OH, which leaves as H₂O.", "site_and_mechanism": "over two bonded atoms", "bonds_to_form": ["Ga85–Cl133", "O97–H134"], "bonds_to_break": ["Cl133–H134"], "bonds_free_to_break_or_stay": ["O97–Ga85"]}, "outcome": "One saddle was found on the path. The step's largest rise is from the path's end to the products apart.", "values": [{"quantity": "barrier, for a later part of the step", "definition": "The energy of the saddle less that of the path's start.", "eV": {"r²SCAN+rVV10": 0.23, "HSE06-D3(BJ)": 0.23, "rev-vdW-DF2": 0.23, "RPBE": 0.31}, "agreement": "The slab's 3 methods with dispersion span 0.00 eV, or 0% of r²SCAN+rVV10's value.", "zero_point_term_to_add_eV": {"r²SCAN+rVV10": 0.02}}, {"quantity": "saddle's energy from the gas, for a later part of the step", "definition": "The energy of the saddle less that of the reactants apart. It's negative where the saddle lies below the gas's level.", "eV": {"r²SCAN+rVV10": -0.72, "HSE06-D3(BJ)": -0.7, "rev-vdW-DF2": -0.59, "RPBE": 0.08}, "agreement": "The slab's 3 methods with dispersion agree on the sign, and span 0.13 eV, or 18% of r²SCAN+rVV10's value. RPBE, without dispersion, has the opposite sign to r²SCAN+rVV10.", "zero_point_term_to_add_eV": {"r²SCAN+rVV10": 0.15}}, {"quantity": "reverse barrier, for a part of the step", "definition": "The energy of the saddle less that of the path's end.", "eV": {"r²SCAN+rVV10": 0.49, "HSE06-D3(BJ)": 0.56, "rev-vdW-DF2": 0.48, "RPBE": 0.65}, "agreement": "The slab's 3 methods with dispersion span 0.08 eV, or 16% of r²SCAN+rVV10's value.", "zero_point_term_to_add_eV": {"r²SCAN+rVV10": 0.02}}, {"quantity": "largest rise", "definition": "Each method's own largest rise from one state to a later one, between the reactants and the products, among the states that it calculated. In r²SCAN+rVV10 it's from the path's end to the products apart.", "eV": {"r²SCAN+rVV10": 0.63, "HSE06-D3(BJ)": 0.58, "rev-vdW-DF2": 0.54, "RPBE": 0.31}, "agreement": "The slab's 3 methods with dispersion span 0.09 eV, or 14% of r²SCAN+rVV10's value.", "zero_point_term_to_add_eV": {"r²SCAN+rVV10": -0.07}}, {"quantity": "reaction energy", "definition": "The energy of the products apart less that of the reactants apart. It's negative where the step releases energy. The surface after was relaxed from this path's end, and may not be in its lowest form.", "eV": {"r²SCAN+rVV10": -0.58, "HSE06-D3(BJ)": -0.67, "rev-vdW-DF2": -0.54, "RPBE": -0.45}, "agreement": "The slab's 3 methods with dispersion agree on the sign, and span 0.13 eV, or 22% of r²SCAN+rVV10's value. RPBE, without dispersion, has the same sign as r²SCAN+rVV10.", "zero_point_term_to_add_eV": {"r²SCAN+rVV10": 0.05}}, {"quantity": "reaction energy before anything leaves", "definition": "The energy of the path's end less that of the reactants apart.", "eV": {"r²SCAN+rVV10": -1.21, "HSE06-D3(BJ)": -1.25, "rev-vdW-DF2": -1.07, "RPBE": -0.58}, "agreement": "The slab's 3 methods with dispersion agree on the sign, and span 0.18 eV, or 15% of r²SCAN+rVV10's value. RPBE, without dispersion, has the same sign as r²SCAN+rVV10.", "zero_point_term_to_add_eV": {"r²SCAN+rVV10": 0.12}}, {"quantity": "desorption energy of what leaves", "definition": "The energy of the products apart less that of the path's end. It includes the surface's relaxation afterwards, and no barrier to it was searched for.", "eV": {"r²SCAN+rVV10": 0.63, "HSE06-D3(BJ)": 0.58, "rev-vdW-DF2": 0.54, "RPBE": 0.13}, "agreement": "The slab's 3 methods with dispersion agree on the sign, and span 0.09 eV, or 14% of r²SCAN+rVV10's value. RPBE, without dispersion, has the same sign as r²SCAN+rVV10.", "zero_point_term_to_add_eV": {"r²SCAN+rVV10": -0.07}}], "rate_constants": {"about": "log₁₀ of rates in s⁻¹ over one saddle at one site, by harmonic transition-state theory. Each takes its method's energies, and r²SCAN+rVV10's quantum vibrations of the atoms that the zero-point terms cover, with those under 50 cm⁻¹ raised to that. The spread is that of the methods with dispersion. It isn't the whole error, since tunnelling, other paths, anharmonic motion and the other atoms' entropy are left out. None is given where a barrier is too low for the theory, or from a molecule that the method binds by under 3kT. They haven't been checked against measurements, and aren't rates of growth or etching.", "tables": [{"of": "From the gas over the saddle. It's for a free site and an ideal gas at 1 Torr, and holds while adsorbed molecules mostly desorb again. None is given where they would mostly fill the site. That saddle is only a later part's, and an earlier one may lie higher. The products lie above this saddle, so the whole step can be far slower.", "rates": [{"celsius": 600, "log10_per_second": {"r²SCAN+rVV10": null, "HSE06-D3(BJ)": null, "rev-vdW-DF2": 4.5, "RPBE": 0.7}}]}, {"of": "From the path's start over the saddle. The molecule can desorb instead, so this doesn't rank gases by how readily they react. That saddle is only a later part's, and an earlier one may lie higher. The products lie above this saddle, so the whole step can be far slower.", "rates": [{"celsius": 25, "log10_per_second": {"r²SCAN+rVV10": 8.2, "HSE06-D3(BJ)": 8.1, "rev-vdW-DF2": 8.1, "RPBE": 6.8}, "spread_in_decades": 0.1}, {"celsius": 250, "log10_per_second": {"r²SCAN+rVV10": 10.2, "HSE06-D3(BJ)": 10.1, "rev-vdW-DF2": 10.1, "RPBE": null}, "spread_in_decades": 0.1}, {"celsius": 600, "log10_per_second": {"r²SCAN+rVV10": 11.2, "HSE06-D3(BJ)": 11.2, "rev-vdW-DF2": 11.2, "RPBE": null}, "spread_in_decades": 0.0}]}, {"of": "Backwards from the path's end over the saddle. The molecule can desorb instead, so this doesn't rank gases by how readily they react. That saddle is only a later part's, and an earlier one may lie higher.", "rates": [{"celsius": 25, "log10_per_second": {"r²SCAN+rVV10": 2.8, "HSE06-D3(BJ)": 1.6, "rev-vdW-DF2": 2.9, "RPBE": null}, "spread_in_decades": 1.3}, {"celsius": 250, "log10_per_second": {"r²SCAN+rVV10": 6.3, "HSE06-D3(BJ)": 5.6, "rev-vdW-DF2": 6.3, "RPBE": null}, "spread_in_decades": 0.7}, {"celsius": 600, "log10_per_second": {"r²SCAN+rVV10": 8.1, "HSE06-D3(BJ)": 7.7, "rev-vdW-DF2": 8.1, "RPBE": null}, "spread_in_decades": 0.4}]}]}, "notes": ["A separate search over sites and conformers found no product of this equation alone that lies more than 0.05 eV below this path's."], "states": {"about": "All of these are r²SCAN+rVV10's, unless a key names another method. An atom's number is its place in the cell, and a bonded neighbour is any atom within about 1.3 times the sum of the covalent radii, which at a saddle can be a mere contact. Energies count from the surface before the step, with any arriving gas far away. An imaginary wavenumber is from DFT's curvature along a direction that the optimiser's model gave, so its size is roughly a lower limit. Stiff vibrations are the harmonic ones above 1300 cm⁻¹, of the atoms around the reacting bonds alone. A slab's gap and edges are those of the whole thin slab at its k-points, surface states and underside included, so they aren't the material's own. Where a molecule has no bound empty level, its LUMO is a state of its box. The dipole is the whole cell's, and is positive where its positive end is on top. Bader's charges are from VASP's smooth valence density, in basins that critic2 found, and in tests lay up to 0.23 e from those of our DFT code (about 6% of Si's, and 10% of H's). ", "in_order": [{"state": "the surface before the step", "is": "a minimum", "lengths_Å": {"O97–Ga85": 1.83}, "stiff_vibrations_per_cm": [3347, 3715], "bonded_neighbours_Å": {"Ga85": "O97 1.83, N79 1.94, N81 1.95, N91 1.95", "O97": "H98 0.97, Ga85 1.83"}, "bader_charges_e": {"Ga85": 1.7, "O97": -1.3}, "gap_eV": {"r²SCAN+rVV10": 2.88, "HSE06-D3(BJ)": 3.84}, "band_edges_from_the_vacuum_eV": {"r²SCAN+rVV10": {"highest_filled": -6.52, "lowest_empty": -3.64}, "HSE06-D3(BJ)": {"highest_filled": -7.14, "lowest_empty": -3.3}}, "dipole_e_Å": -0.02}, {"state": "the arriving gas", "is": "a molecule of HCl", "lengths_Å": {"Cl133–H134": 1.28}, "stiff_vibrations_per_cm": [2979], "bonded_neighbours_Å": {"Cl133": "H134 1.28", "H134": "Cl133 1.28"}, "bader_charges_e": {"Cl133": -0.3, "H134": 0.3}, "homo_lumo_gap_eV": {"r²SCAN+rVV10": 7.79, "HSE06-D3(BJ)": 8.3}}, {"state": "the path's start", "is": "a minimum", "energy_eV": -0.95, "lengths_Å": {"Ga85–Cl133": 3.41, "O97–H134": 1.04, "Cl133–H134": 1.83, "O97–Ga85": 1.93}, "stiff_vibrations_per_cm": [1524, 2442, 2938, 3301], "bonded_neighbours_Å": {"Ga85": "N79 1.92, N91 1.92, N81 1.93, O97 1.93", "O97": "H98 1.01, H134 1.04, Ga85 1.93", "Cl133": "none", "H134": "O97 1.04"}, "bader_charges_e": {"Ga85": 1.7, "O97": -1.33, "Cl133": -0.74, "H134": 0.65, "sum over the atoms from the gas": -0.1}, "gap_eV": {"r²SCAN+rVV10": 2.89, "HSE06-D3(BJ)": 3.85}, "dipole_e_Å": -0.34}, {"state": "the saddle", "is": "a saddle", "energy_eV": -0.72, "lengths_Å": {"Ga85–Cl133": 2.37, "O97–H134": 0.97, "Cl133–H134": 2.22, "O97–Ga85": 2.49}, "angles_deg": {"H134–Cl133–Ga85": 73, "O97–Ga85–Cl133": 72, "Cl133–H134–O97": 121, "Ga85–O97–H134": 95}, "stiff_vibrations_per_cm": [1634, 2926, 3330, 3678], "bonded_neighbours_Å": {"Ga85": "N91 1.95, N79 1.96, N81 1.99, Cl133 2.37", "O97": "H134 0.97, H98 1.01", "Cl133": "Ga85 2.37", "H134": "O97 0.97"}, "bader_charges_e": {"Ga85": 1.66, "O97": -1.34, "Cl133": -0.67, "H134": 0.64}, "gap_eV": {"r²SCAN+rVV10": 2.87, "HSE06-D3(BJ)": 3.82}, "dipole_e_Å": -0.01}, {"state": "the path's end", "is": "a minimum", "energy_eV": -1.21, "lengths_Å": {"Ga85–Cl133": 2.19, "O97–H134": 0.96, "Cl133–H134": 3.93, "O97–Ga85": 4.25}, "stiff_vibrations_per_cm": [1642, 3348, 3400, 3834], "bonded_neighbours_Å": {"Ga85": "N91 1.94, N79 1.94, N81 1.94, Cl133 2.19", "O97": "H134 0.96, H98 0.98", "Cl133": "Ga85 2.19", "H134": "O97 0.96"}, "bader_charges_e": {"Ga85": 1.62, "O97": -1.32, "Cl133": -0.63, "H134": 0.64}, "gap_eV": {"r²SCAN+rVV10": 2.89, "HSE06-D3(BJ)": 3.85}, "dipole_e_Å": 0.0}, {"state": "the surface after the step", "is": "a minimum", "lengths_Å": {"Ga85–Cl133": 2.2}, "stiff_vibrations_per_cm": [3346], "bonded_neighbours_Å": {"Ga85": "N81 1.94, N91 1.94, N79 1.94, Cl133 2.20", "Cl133": "Ga85 2.20"}, "bader_charges_e": {"Ga85": 1.62, "Cl133": -0.63}, "gap_eV": {"r²SCAN+rVV10": 2.89, "HSE06-D3(BJ)": 3.85}, "band_edges_from_the_vacuum_eV": {"r²SCAN+rVV10": {"highest_filled": -6.8, "lowest_empty": -3.91}, "HSE06-D3(BJ)": {"highest_filled": -7.42, "lowest_empty": -3.57}}, "dipole_e_Å": -0.17}, {"state": "the leaving gas", "is": "a molecule of H₂O", "lengths_Å": {"O97–H134": 0.96}, "stiff_vibrations_per_cm": [1638, 3784, 3888], "bonded_neighbours_Å": {"O97": "H98 0.96, H134 0.96", "H134": "O97 0.96"}, "bader_charges_e": {"O97": -1.24, "H134": 0.63}, "homo_lumo_gap_eV": {"r²SCAN+rVV10": 7.19, "HSE06-D3(BJ)": 7.96}}]}, "structures": {"about": "Positions in Å of the reacting groups and the atoms that hold them, with the vacuum along +z. The minima and saddles are r²SCAN+rVV10's. The slab is periodic in its plane, so two bonded atoms may be printed a cell apart.", "the path's start": "N79 -3.39 6.26 16.47; N81 -0.59 7.78 16.41; Ga85 -2.28 7.60 17.30; N91 -3.21 9.28 17.30; O97 -1.68 7.13 19.08; H98 -0.83 7.62 19.31; Cl133 -4.17 7.92 20.12; H134 -2.48 7.40 19.69", "the saddle": "N79 -3.38 6.26 16.51; N81 -0.64 7.78 16.50; Ga85 -2.34 7.59 17.51; N91 -3.21 9.32 17.26; O97 -0.72 6.75 19.20; H98 -0.01 7.44 19.36; Cl133 -3.43 7.51 19.62; H134 -1.34 6.82 19.94", "the path's end": "N79 -3.40 6.26 16.44; N81 -0.60 7.77 16.48; Ga85 -2.32 7.58 17.35; N91 -3.23 9.29 17.28; O97 0.75 5.98 19.82; H98 0.68 6.96 19.83; Cl133 -2.26 7.05 19.48; H134 1.27 5.73 20.59"}, "notes_on_the_results": {"doubts": ["At the path's start Cl133–H134 parted already. No saddle was located for that, and one may lie higher."]}, "run_times": ["search for the step's paths with the learned potential PET-MAD and D3(BJ) (134 atoms): 1,275 s on 16 vCPUs (AMD EPYC).", "starts for a second search with the learned potential PET-MAD and D3(BJ) (134 atoms): 295 s on 8 vCPUs (AMD EPYC).", "searches for saddles and their ends with a learned potential, and not DFT (134 atoms): 30 s on one shared H100.", "single points on a second search's paths with the learned potential PET-MAD and D3(BJ) (134 atoms): 80 s on 4 vCPUs (AMD EPYC).", "r²SCAN+rVV10 relaxation in VASP, with the learned potential PET-MAD choosing the steps (132 atoms): 1,681 s on 16 vCPUs (AMD EPYC).", "r²SCAN+rVV10 single point in VASP, after a rough start in RPBE, 8 runs (131 to 134 atoms): 338 to 811 s each on 32 vCPUs (AMD EPYC).", "r²SCAN+rVV10 relaxation of a molecule in VASP, with the learned potential PET-MAD choosing the steps, 2 runs (2 to 3 atoms): 57 to 59 s each on 8 vCPUs (AMD EPYC).", "r²SCAN+rVV10 single point of a molecule in VASP, after a rough start in RPBE, 2 runs (2 to 3 atoms): 71 to 91 s each on 8 vCPUs (AMD EPYC).", "r²SCAN+rVV10 search for saddles and their ends in VASP, with the learned potential PET-MAD choosing the steps (134 atoms): 3,321 s on 32 vCPUs (AMD EPYC).", "search for the lowest product with the learned potential PET-MAD and D3(BJ) (134 atoms): 261 s on 16 vCPUs (AMD EPYC).", "first guesses at the step's saddles with the learned potential PET-MAD and D3(BJ) (134 atoms): 185 s on 16 vCPUs (Intel Xeon).", "relaxations with a learned potential, and not DFT (131 atoms): 17 s on one shared H100.", "relaxations with the learned potential PET-MAD and D3(BJ) (131 atoms): 32 s on 8 vCPUs (Intel Xeon).", "r²SCAN+rVV10 relaxation in VASP, with the learned potential PET-MAD choosing the steps, 4 runs (131 atoms): 535 to 1,175 s each on 32 vCPUs (AMD EPYC, Intel Xeon).", "rev-vdW-DF2 single point of a molecule in VASP, after a rough start in RPBE, 2 runs (2 to 3 atoms): 47 to 48 s each on 8 vCPUs (AMD EPYC, Intel Xeon).", "RPBE single point of a molecule in VASP, after a rough start in RPBE, 2 runs (2 to 3 atoms): 21 to 26 s each on 8 vCPUs (AMD EPYC, Intel Xeon).", "HSE06-D3(BJ) single point of a molecule in VASP, after a rough start in RPBE, 2 runs (2 to 3 atoms): 33 to 37 s each on 8 vCPUs (AMD EPYC, Intel Xeon).", "rev-vdW-DF2 single point in VASP, after a rough start in RPBE, 5 runs (131 to 134 atoms): 291 to 435 s each on 16 vCPUs (AMD EPYC, Intel Xeon).", "RPBE single point in VASP, after a rough start in RPBE, 5 runs (131 to 134 atoms): 385 to 404 s each on 16 vCPUs (AMD EPYC, Intel Xeon).", "HSE06-D3(BJ) single point in VASP, after a rough start in RPBE, 5 runs (131 to 134 atoms): 692 to 1,277 s each on 32 vCPUs (AMD EPYC, Intel Xeon).", "r²SCAN+rVV10 force constants by finite differences in VASP, 5 runs (131 to 134 atoms): 4,945 to 8,371 s each on 32 vCPUs (AMD EPYC).", "r²SCAN+rVV10 force constants by finite differences in VASP, 2 runs (2 to 3 atoms): 359 to 576 s each on 8 vCPUs (AMD EPYC, Intel Xeon)."]}